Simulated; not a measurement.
{"formula": "VCo2Pt8", "space_group": "C2/m", "property": "magnetocrystalline anisotropy and orbital moments", "method": {"name": "r²SCAN with spin–orbit coupling, in the projected form, by second variation, summed by tetrahedra, without the spins' canting", "program": "dft", "known_error": "On 20 ferromagnetic metals in our tests, given their measured structures and orders, it had the measured easy direction for 16 and the anisotropy constant within a factor of two for 10, but another order can reverse its sign. r²SCAN has no unique form for spins that can tilt. On 60 random magnets with small cells, in the DFT code but with smearing, older PAW data and coarser k-meshes, the spin–orbit part in its multicollinear form, which we trust less, differed from the projected form's by a median of 21%, and had the other sign for 6."}, "notes": ["The anisotropy field is 2K/M, the magnetic hardness is √(K/μ₀M²), and the bound on the energy product is for a coercivity as large as that field.", "With so heavy an element, second variation can be a third off a self-consistent result.", "The anisotropy is for 0 K, and includes the dipolar energy. We haven't tested the orbital moments against measurements.", "An element's sites are numbered as they come in the structure.", "The remaining notes are on the crystal's structure and ground state.", "r²SCAN puts the magnetic metals Cr, Fe and Co too low in energy beside many of their compounds, so one that has been made can seem unstable, most of all where that element is among its competing phases.", "r²SCAN can give a metal moments that are too large, or that the real one lacks, and can choose the wrong order."], "values": {"anisotropy_constant_MJ_per_m3": 5.01, "anisotropy_energy_meV_per_magnetic_atom": 1.7, "easy_axis": "[0.46 0 1]", "hard_axis": "[−0.41 0 1]", "direction_is_clear_of_the_k_point_error": true, "anisotropy_field_T": 41, "magnetic_hardness_parameter": 8.15, "bound_on_the_energy_product_kJ_per_m3": 19, "spin_magnetisation_T": 0.31, "orbital_moments_μB": {"spins along [0.46 0 1]": {"V": 0.082, "Co": 0.069, "Pt1": 0.061, "Pt2": 0.056, "Pt3": 0.052, "Pt4": 0.05}, "spins along b": {"V": 0.048, "Co": 0.059, "Pt1": 0.061, "Pt2": 0.05, "Pt3": 0.056, "Pt4": 0.041}}}, "structure": {"cell": {"a": 13.937, "b": 3.876, "c": 6.123, "beta": 105.89}, "sites": [["V", "2a", 0, 0, 0], ["Co", "4i", 0.2751, 0, 0.372], ["Pt", "4i", 0.0972, 0, 0.4506], ["Pt", "4i", 0.1823, 0, 0.9165], ["Pt", "4i", 0.363, 0, 0.8145], ["Pt", "4i", 0.4528, 0, 0.2713]], "relaxed_in": "r²SCAN", "starting_structure": "a calculated one from the Alexandria database"}, "ground_state": {"method": "r²SCAN", "program": "dft", "energy_above_hull_meV_per_atom": 45, "magnetic_order": "ferrimagnetic"}, "notes_on_the_results": {"notes": ["In the calculated order, spins are parallel out to 2.70 Å, and opposed in all of the Co–V pairs at 3.89 Å and in all at 4.67 Å. The real crystal's pattern can be another.", "Spin–orbit coupling is added to the collinear state by second variation. In r²SCAN the spin moments within atomic spheres are V −1.46, Co 2.17, Pt1 0.27, Pt2 0.22, Pt3 0.23, Pt4 0.18 μB. The magnetic atoms are taken to be those of V and Co.", "The easiest direction is [0.46 0 1]. Spins along b cost 1.66 meV per magnetic atom more, and along [−0.41 0 1], the hardest, 2.25. The barrier between the first two is K = 5.01 MJ/m³, to within about 0.21 from the k-points and how they are summed.", "In meV per magnetic atom, the energy along b less that along [0.46 0 1] is made of +1.54 from spin–orbit coupling in second variation with smearing, +0.14 from removing the smearing and −0.02 from the dipolar fields between the atoms (without a sample's shape). Half the change in each element's spin–orbit energy is V −0.08, Co −0.07, Pt +1.61. That splits what two elements cause together equally between them, and would add up to the first part if second order were exact.", "Orbital moments are means over a site's atoms, projected on orthogonalised (Löwdin) atomic orbitals, in second variation, and positive where parallel to the atom's spin.", "The dipolar part is summed over the spin density of the run without spin–orbit coupling. It leaves out each atom's field on itself, taking an atom to be all the points that lie nearest to it.", "In its projected form, r²SCAN sees the spin density only along the direction that is being tested, so a tilt of the spins away from that direction has no exchange field. Symmetry lets the spins cant when they lie along some of these directions. The projected form leaves out the energy of that canting, which can exceed the whole anisotropy, and reverse its sign.", "The finest k-mesh has 7,290 points. The directions' energies are summed on it by tetrahedra, which have no smearing but converge more slowly with the k-mesh. The density, the spin and orbital moments and the elements' shares have a Gaussian smearing of 0.1 eV. The PAW data and the cutoff, of 627 eV, are the defaults of the DFT code."]}, "run_times": {"this_property": ["r²SCAN single point (11 atoms, 270 k-points, spin-polarised): 62 s on 8 vCPUs (Intel Xeon).", "NumPy and SciPy, dipolar sum over the spin density: 5 s on 8 vCPUs (Intel Xeon).", "r²SCAN single point with force-theorem magnetic anisotropy, continued from the converged state, 2 runs (11 atoms, 270 k-points, spin-polarised): 6.0 min (2,160-point k-mesh for the non-self-consistent bands) and 12 min (7,290-point k-mesh for the non-self-consistent bands) on 8 vCPUs (Intel Xeon).", "Together these used 2.5 vCPU-hours."]}}